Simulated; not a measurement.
{"formula": "C11H12NO5P", "space_group": "P2_1", "property": "Bader charges", "method": {"name": "r²SCAN+rVV10, with Bader's analysis of the density", "program": "our DFT code", "known_error": "In our tests on over 100 crystals, our DFT code's and VASP's mean charges of an element differed by 0.01 e in the median, and by about 0.3 e at most, in perchlorates, where our DFT code's match a calculation with all the electrons."}, "notes": ["Sites are numbered by element in the order of the structure's list, and are given only where an element's atoms differ by 0.05 e or more.", "A Bader charge is not an oxidation state: in a salt it's usually smaller, and in an alloy it also counts how the atoms share the space.", "Our own script averages the atoms' charges, and gives any maximum of the density on a bond between two like atoms of a non-metal or metalloid to those atoms.", "The remaining notes are on the crystal's structure and ground state.", "In a crystal of molecules, the gap in r²SCAN+rVV10 was typically 35 to 45% narrower than by G₀W₀ in our tests."], "structure": {"cell": {"a": 6.138, "b": 10.006, "c": 9.225, "beta": 99.51}, "sites": [["C", "2a", 0.0069, 0, 0.4059], ["C", "2a", 0.0929, 0.1356, 0.3639], ["C", "2a", 0.0992, 0.7118, 0.7226], ["C", "2a", 0.0949, 0.0593, 0.8512], ["C", "2a", 0.127, 0.5945, 0.1845], ["C", "2a", 0.1865, 0.7259, 0.1601], ["C", "2a", 0.1697, 0.2839, 0.9332], ["C", "2a", 0.189, 0.2068, 0.5067], ["C", "2a", 0.1802, 0.9238, 0.8249], ["C", "2a", 0.2458, 0.1563, 0.9113], ["C", "2a", 0.2739, 0.114, 0.2699], ["H", "2a", 0.0762, 0.4464, 0.6906], ["H", "2a", 0.0625, 0.22, 0.576], ["H", "2a", 0.1075, 0.5131, 0.5159], ["H", "2a", 0.1629, 0.66, 0.8255], ["H", "2a", 0.2336, 0.7229, 0.6596], ["H", "2a", 0.2508, 0.5223, 0.2305], ["H", "2a", 0.2093, 0.054, 0.1734], ["H", "2a", 0.2588, 0.3034, 0.4845], ["H", "2a", 0.2841, 0.3607, 0.9818], ["H", "2a", 0.3571, 0.7576, 0.1901], ["H", "2a", 0.3364, 0.2094, 0.2366], ["H", "2a", 0.4189, 0.1311, 0.941], ["P", "2a", 0.4303, 0.9888, 0.5136], ["O", "2a", 0.0225, 0.8424, 0.7567], ["O", "2a", 0.1884, 0.9176, 0.4753], ["O", "2a", 0.3656, 0.1271, 0.5889], ["O", "2a", 0.3724, 0.8913, 0.8575], ["O", "2a", 0.4605, 0.042, 0.3515], ["N", "2a", 0.0427, 0.8194, 0.1021]], "relaxed_in": "r²SCAN+rVV10", "starting_structure": "a measured one from the Crystallography Open Database"}, "values": {"mean_charges_e": {"C": 0.41, "H": 0.07, "P": 2.36, "O": -1.28, "N": -1.28}, "charges_of_unlike_sites_e": {"C1": 0.44, "C2": 0.05, "C3": 0.44, "C4": -0.01, "C5": -0.04, "C6": 0.56, "C7": 0.54, "C8": 0.42, "C9": 1.66, "C10": -0.02, "C11": 0.42, "H1": 0.06, "H2": 0.05, "H3": 0.04, "H4": 0.05, "H5": 0.09, "H6": 0.11, "H7": 0.07, "H8": 0.06, "H9": 0.09, "H10": 0.08, "H11": 0.07, "H12": 0.09, "O1": -1.15, "O2": -1.34, "O3": -1.34, "O4": -1.23, "O5": -1.34}, "mean_basin_volumes_Å3": {"C": 8.3, "H": 6.2, "P": 14.4, "O": 15.3, "N": 15.3}}, "ground_state": {"method": "r²SCAN+rVV10", "program": "our DFT code", "energy_above_hull_meV_per_atom": 305, "magnetic_order": "none"}, "notes_on_the_results": {"notes": ["The basins leave out 3% of the cell, where the density is under 0.001 electrons per bohr³.", "The remaining notes are on the crystal's structure and ground state.", "Its volume ends 9% smaller than in the measured structure from which it began. The calculation leaves out thermal and zero-point expansion."]}, "run_times": {"this_property": ["Our DFT code, r²SCAN+rVV10 single point with Bader charges (60 atoms, 72 k-points): 57 s on 16 vCPUs (Intel Xeon)."]}}